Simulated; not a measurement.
{"formula": "BaMg2Si", "space_group": "P4/nmm", "property": "electric field gradients and quadrupole couplings", "method": {"name": "r²SCAN", "program": "dft", "known_error": "In our tests on 74 crystals, 83 quadrupole couplings of various elements lay typically 10% from the measured ones, and within 25% four times in five, though small ones can be far off."}, "notes": ["The gradients are for atoms at rest. Vzz is the tensor's principal value of largest size. A coupling is the size of eQVzz/h, for the isotope's tabulated quadrupole moment Q (Stone, IAEA, INDC(NDS)-0833, 2021). A site's number counts its element's sites in the structure's order."], "caution": "Some of these results are doubtful; see the notes after them.", "structure": {"origin_choice": 2, "cell": {"a": 4.597, "c": 10.674}, "sites": [["Ba", "2c", 0.25, 0.25, 0.253], ["Mg", "2a", 0.75, 0.25, 0], ["Mg", "2c", 0.25, 0.25, 0.5793], ["Si", "2c", 0.25, 0.25, 0.8514]], "relaxed_in": "r²SCAN", "starting_structure": "a calculated one from the Alexandria database"}, "values": {"sites": {"Ba": {"Vzz_1e21_V_per_m2": 9.68, "asymmetry": 0.0, "isotope": "137Ba", "quadrupole_coupling_size_MHz": 55.2, "highest_NQR_line_MHz": 27.6}, "Mg1": {"Vzz_1e21_V_per_m2": -0.16, "asymmetry": 0.0, "Vzz_axis": "along c", "isotope": "25Mg", "quadrupole_coupling_size_MHz": 0.773, "highest_NQR_line_MHz": 0.232}, "Mg2": {"Vzz_1e21_V_per_m2": -0.91, "asymmetry": 0.0, "Vzz_axis": "along c (towards a neighbouring Si)", "isotope": "25Mg", "quadrupole_coupling_size_MHz": 4.36, "highest_NQR_line_MHz": 1.31}, "Si": {"Vzz_1e21_V_per_m2": 2.61, "asymmetry": 0.0}}}, "ground_state": {"method": "r²SCAN", "program": "dft", "energy_above_hull_meV_per_atom": 84, "magnetic_order": "none"}, "notes_on_the_results": {"notes": ["At Ba and Si, a coarser mesh of k-points may change the gradient by up to a quarter, or by 0.04 × 10²¹ V/m² where it is small."]}, "run_times": {"this_property": ["r²SCAN single point with electric field gradients (8 atoms, 1,690 k-points): 9 s on 16 vCPUs (AMD EPYC).", "r²SCAN single point with electric field gradients (8 atoms, 784 k-points): 21 s on 4 vCPUs (Intel Xeon).", "Together these used 3.8 vCPU-minutes."]}}